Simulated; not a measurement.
{"formula": "MnBC5O5Cl2", "space_group": "Fdd2", "property": "effective masses", "method": {"name": "r²SCAN+U+rVV10 without spin–orbit coupling or phonons, as the bare bands' conductivity masses, averaged over each edge's carriers at 300 K", "program": "The DFT code and BoltzTraP2 26.3.1", "known_error": "We have no test on crystals of molecules or on bands as narrow as its holes', whose masses depend strongly on the functional and the U, and whose real carriers often hop as small polarons."}, "notes": ["A carrier's mass is the harmonic mean over directions.", "The distance to the next band is the least at one k-point, among the states within 0.1 eV of the edge.", "A density-of-states mass gives the effective density of states at 300 K, and can lie under the conductivity mass where a band isn't parabolic.", "Values are capped at 50 mₑ. A heavier mass is only rough, and the interpolation's noise can make it far too light.", "The remaining notes are on the crystal's structure and ground state.", "In our tests on oxides, the gap in r²SCAN with a U missed measured ones by 0.5 eV on average, and was about as often too wide as too narrow."], "structure": {"cell": {"a": 6.55, "b": 23.412, "c": 11.868}, "sites": [["Mn", "8a", 0, 0, 0], ["B", "8a", 0, 0, 0.1766], ["C", "8a", 0, 0, 0.8453], ["C", "16b", 0.0016, 0.2152, 0.2702], ["C", "16b", 0.1231, 0.071, 0.0064], ["O", "8a", 0, 0, 0.7492], ["O", "16b", 0.0549, 0.3652, 0.2621], ["O", "16b", 0.1004, 0.0572, 0.538], ["Cl", "16b", 0.0208, 0.4371, 0.7594]], "relaxed_in": "r²SCAN+U+rVV10 (U = 1.7 eV on Mn)", "starting_structure": "a measured one from the Crystallography Open Database"}, "values": {"electron_mass_mₑ": 2.9, "electron_masses_by_direction_mₑ": {"along c": 2.1, "along a": 2.5, "along b": 5.9}, "electron_density_of_states_mass_mₑ": 2.8, "effective_density_of_conduction_states_at_300_K_per_cm3": 1.2e+20, "conduction_bottom_at": "Γ", "distance_to_the_next_conduction_band_eV": 0.0, "hole_mass_mₑ": "over 50", "hole_masses_by_direction_mₑ": {"along c": 34, "along b": "over 50", "along a": "over 50"}, "hole_density_of_states_mass_mₑ": 24, "effective_density_of_valence_states_at_300_K_per_cm3": 2.9e+21, "valence_top_at": "Γ", "distance_to_the_next_valence_band_eV": 0.0}, "ground_state": {"method": "r²SCAN+U+rVV10", "program": "dft", "energy_above_hull_meV_per_atom": 664, "magnetic_order": "none"}, "notes_on_the_results": {"notes": ["Holes, whose edge lies at Γ: 33.5 mₑ along c, 59 along b and 87 along a, with a harmonic mean of 51. Their density-of-states mass, with all bands and valleys, is 23.9 mₑ. At the edge's own wavevector, the next band lies 0.06 eV lower. Among the states within 0.1 eV of the edge, that vertical distance falls to zero.", "The remaining notes are on the crystal's structure and ground state.", "Its volume ends 6% smaller than in the measured structure from which it began. The calculation leaves out thermal and zero-point expansion."]}, "run_times": {"this_property": ["r²SCAN+U+rVV10 single point with band energies, 5 runs (28 atoms, 96 k-points): from 17 s (bands at 14 k-points) to 1.7 min (bands at 320 k-points) on 16 vCPUs (AMD EPYC), summing to 4.2 min.", "BoltzTraP2, band interpolation and Boltzmann transport (28 atoms, 10 bands, 140 irreducible k-points): 5 s on 4 vCPUs (Intel Xeon).", "Together these used 68 vCPU-minutes."]}}